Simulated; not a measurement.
{"formula": "BaMg2RhIn", "space_group": "P4/mmm", "property": "electric field gradients and quadrupole couplings", "method": {"name": "r²SCAN", "program": "dft", "known_error": "In our tests on 74 crystals, none a known magnet or with a U, 83 quadrupole couplings lay typically 10% from the measured ones, but small ones can be far off, and in four salts with nearly degenerate d orbitals Fe's Mössbauer splittings were mostly 1.6 to 3 times too large."}, "notes": ["The gradients are for atoms at rest. Vzz is the tensor's principal value of largest size. A coupling is the size of eQVzz/h, for the isotope's tabulated quadrupole moment Q (Stone, IAEA, INDC(NDS)-0833, 2021).", "Spin–orbit coupling is left out, which can move the gradients at and beside In. In our tests it moved some heavy elements' by next to nothing, and Bi's in Bi₂Se₃ by over half.", "The gradients are those of the magnetic state, whose order, uneven filling of the orbitals or slight distortion can give a site a gradient or an asymmetry that the structure's symmetry forbids. Where it makes a site's atoms differ, the largest is given. An NQR line leaves out the hyperfine field of that order, which would split it."], "caution": "Some of these results are doubtful; see the notes after them.", "structure": {"cell": {"a": 5.104, "c": 5.181}, "sites": [["Ba", "1a", 0, 0, 0], ["Mg", "2e", 0, 0.5, 0.5], ["Rh", "1d", 0.5, 0.5, 0.5], ["In", "1c", 0.5, 0.5, 0]], "relaxed_in": "r²SCAN", "starting_structure": "a calculated one from the Alexandria database"}, "values": {"sites": {"Ba": {"Vzz_1e21_V_per_m2": 0.15, "asymmetry": 0.0, "isotope": "137Ba", "quadrupole_coupling_size_MHz": 0.859, "highest_NQR_line_MHz": 0.429}, "Mg": {"Vzz_1e21_V_per_m2": -3.51, "asymmetry": 0.19, "isotope": "25Mg", "quadrupole_coupling_size_MHz": 16.9, "highest_NQR_line_MHz": 5.03}, "Rh": {"Vzz_1e21_V_per_m2": -2.85, "asymmetry": 0.0}, "In": {"Vzz_1e21_V_per_m2": -28.4, "asymmetry": 0.0, "Vzz_axis": "along c (towards a neighbouring Rh)", "isotope": "115In", "quadrupole_coupling_size_MHz": 531, "highest_NQR_line_MHz": 88.5}}}, "ground_state": {"method": "r²SCAN", "program": "dft", "energy_above_hull_meV_per_atom": 66, "magnetic_order": "ferromagnetic"}, "notes_on_the_results": {"notes": ["By Löwdin's projections, In's p orbital along the axis of Vzz holds 1.03 electrons, and the two across it 0.77 each on average. These counts move charge from anions to cations, so they compare only between sites with like neighbours, and to about 0.03 electron. In our tests such counts followed large changes of a gradient, but not always those of about 10%.", "At Ba, Mg and Rh, a coarser mesh of k-points may change the gradient by up to a quarter, or by 0.04 × 10²¹ V/m² where it is small.", "The remaining notes are on the crystal's structure and ground state.", "DFT often gives a metal weak moments that the real one lacks, so this one's may not be real."]}, "run_times": {"this_property": ["r²SCAN single point with electric field gradients (5 atoms, 2,816 k-points, spin-polarised): 42 s on 16 vCPUs (AMD EPYC).", "r²SCAN single point with electric field gradients (5 atoms, 1,372 k-points, spin-polarised): 68 s on 4 vCPUs (AMD EPYC).", "r²SCAN single point (5 atoms, 640 k-points, spin-polarised): 55 s on 4 vCPUs (AMD EPYC).", "Together these used 19 vCPU-minutes."]}}